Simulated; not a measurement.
{"series": "A free film of a compound in the phase polar orthorhombic (Pca2₁) with (001) faces, 6 layers of cations thick, at its crystal's own lattice, with 2 × (HCl taken up) on each face of the cell", "what_changes": "the compound", "about": "These values are gathered from the members' own records, and the series may have further members that aren't given here. A pair of members is compared in the methods that have both. The methods disagree on it if two put it in opposite orders, each by more than any stated margin, and it's otherwise too close to tell if one is within that margin. Signs are counted likewise. A percentage is null where the mean size is within the margin. Agreement between methods doesn't show that they're right.", "quantities": [{"quantity": "the film's energy over the compound's usual crystal, against free HCl at 0 K, in meV per cation", "methods_and_checks": ["Single points, in VASP unless another code is named, on r²SCAN+rVV10 structures that the learned potential PET-MAD searched, at 0 K with static nuclei. One-shot HSE06 is HSE06's energy and levels on r²SCAN+rVV10's orbitals, without self-consistency. It hasn't been checked against measurements. A search with twice the effort, from another seed, found a lower form, by over 0.02 J/m², in 3 of 34 films with an ending or moved ions that keep their phase. The largest gain was 0.09 J/m², or 8% of their mean surface energy. The records give the forms so found, but a film with no such start may have missed as much."], "members": [{"member": "HfO2", "note": "It has left its phase, as it was cut, and its middle fits the polar orthorhombic (Pca2₁) crystal.", "r²SCAN+rVV10": 7.8, "r²SCAN": 32.9, "PBEsol": 15.4, "LDA": -73.2, "one-shot HSE06": 64.8, "HSE06": 64.0}, {"member": "ZrO2", "note": "It has left its phase, as it was cut, and its middle fits the polar orthorhombic (Pca2₁) crystal.", "r²SCAN+rVV10": -28.7, "r²SCAN": -4.2, "PBEsol": -10.6, "LDA": -96.3, "one-shot HSE06": 35.5, "HSE06": 34.5}, {"member": "Hf0.5Zr0.5O2", "note": "It has left its phase, as it was cut, and its middle fits the polar orthorhombic (Pca2₁) crystal.", "r²SCAN+rVV10": -12.0, "r²SCAN": 12.5, "PBEsol": 1.2, "LDA": -85.7, "one-shot HSE06": 48.6, "HSE06": 47.6}], "agreement": {"margin": 3.0, "all methods": {"on_each_member's_sign": {"agree": 0, "disagree": 3}, "on_each_pair's_order": {"agree": 3, "disagree": 0}}, "r²SCAN against r²SCAN+rVV10": {"on_each_member's_sign": {"agree": 2, "disagree": 1}, "on_each_pair's_order": {"agree": 3, "disagree": 0}, "mean_difference": 24.7, "mean_absolute_difference_as_percent_of_the_mean_size": 152.8, "mean_absolute_difference_in_changes_between_members_as_percent_of_their_mean_size": 1.6}, "PBEsol against r²SCAN+rVV10": {"on_each_member's_sign": {"agree": 2, "disagree": 0, "too_close_to_tell": 1}, "on_each_pair's_order": {"agree": 3, "disagree": 0}, "mean_difference": 13.0, "mean_absolute_difference_as_percent_of_the_mean_size": 80.2, "mean_absolute_difference_in_changes_between_members_as_percent_of_their_mean_size": 28.8}, "LDA against r²SCAN+rVV10": {"on_each_member's_sign": {"agree": 2, "disagree": 1}, "on_each_pair's_order": {"agree": 3, "disagree": 0}, "mean_difference": -74.1, "mean_absolute_difference_as_percent_of_the_mean_size": 458.4, "mean_absolute_difference_in_changes_between_members_as_percent_of_their_mean_size": 36.7}, "one-shot HSE06 against r²SCAN+rVV10": {"on_each_member's_sign": {"agree": 1, "disagree": 2}, "on_each_pair's_order": {"agree": 3, "disagree": 0}, "mean_difference": 60.6, "mean_absolute_difference_as_percent_of_the_mean_size": 374.8, "mean_absolute_difference_in_changes_between_members_as_percent_of_their_mean_size": 19.7}, "HSE06 against r²SCAN+rVV10": {"on_each_member's_sign": {"agree": 1, "disagree": 2}, "on_each_pair's_order": {"agree": 3, "disagree": 0}, "mean_difference": 59.7, "mean_absolute_difference_as_percent_of_the_mean_size": 369.1, "mean_absolute_difference_in_changes_between_members_as_percent_of_their_mean_size": 19.2}}}, {"quantity": "the film's gap, in eV", "methods_and_checks": ["Single points, in VASP unless another code is named, on r²SCAN+rVV10 structures that the learned potential PET-MAD searched, at 0 K with static nuclei. One-shot HSE06 is HSE06's energy and levels on r²SCAN+rVV10's orbitals, without self-consistency. The crystals' ionisation energies in HSE06, one-shot or self-consistent, against 9 from photoemission on oxides and GaN: 7% off on average (our mark is 10%), and 3 are too large in size; the changes between them are 71% off (mark 50%), and 24 of 27 go the right way. This missed our marks. A search with twice the effort, from another seed, found a lower form, by over 0.02 J/m², in 3 of 34 films with an ending or moved ions that keep their phase. The largest gain was 0.09 J/m², or 8% of their mean surface energy. The records give the forms so found, but a film with no such start may have missed as much. With hydrogen on the faces, the levels depend on which of several nearly tied arrangements is lowest. In 33 of our first 94 watered films with several forms, those within 0.1 eV of each other differed by over 0.5 eV in the vacuum's step, and by up to 1.9 eV, or 30% of an ionisation energy. One-shot gaps are wider than self-consistent ones by 10% in TiO2, 32% in CeO2, and within 5% of them in our other compounds that had both."], "members": [{"member": "HfO2", "note": "It has left its phase, as it was cut, and its middle fits the polar orthorhombic (Pca2₁) crystal.", "r²SCAN+rVV10": 4.25, "one-shot HSE06": 5.37, "HSE06": 5.21}, {"member": "ZrO2", "note": "It has left its phase, as it was cut, and its middle fits the polar orthorhombic (Pca2₁) crystal.", "r²SCAN+rVV10": 3.79, "one-shot HSE06": 4.89, "HSE06": 4.72}, {"member": "Hf0.5Zr0.5O2", "note": "It has left its phase, as it was cut, and its middle fits the polar orthorhombic (Pca2₁) crystal.", "r²SCAN+rVV10": 3.93, "one-shot HSE06": 5.04, "HSE06": 4.87}], "agreement": {"margin": 0.05, "all methods": {"on_each_member's_sign": {"agree": 3, "disagree": 0}, "on_each_pair's_order": {"agree": 3, "disagree": 0}}, "one-shot HSE06 against r²SCAN+rVV10": {"on_each_member's_sign": {"agree": 3, "disagree": 0}, "on_each_pair's_order": {"agree": 3, "disagree": 0}, "mean_difference": 1.11, "mean_absolute_difference_as_percent_of_the_mean_size": 27.8, "mean_absolute_difference_in_changes_between_members_as_percent_of_their_mean_size": 4.3}, "HSE06 against r²SCAN+rVV10": {"on_each_member's_sign": {"agree": 3, "disagree": 0}, "on_each_pair's_order": {"agree": 3, "disagree": 0}, "mean_difference": 0.943, "mean_absolute_difference_as_percent_of_the_mean_size": 23.6, "mean_absolute_difference_in_changes_between_members_as_percent_of_their_mean_size": 6.5}}}, {"quantity": "the vacuum's level beside the polarisation's negative face, over that beside its positive one, in eV", "methods_and_checks": ["Single points, in VASP unless another code is named, on r²SCAN+rVV10 structures that the learned potential PET-MAD searched, at 0 K with static nuclei. One-shot HSE06 is HSE06's energy and levels on r²SCAN+rVV10's orbitals, without self-consistency. It hasn't been checked against measurements. A search with twice the effort, from another seed, found a lower form, by over 0.02 J/m², in 3 of 34 films with an ending or moved ions that keep their phase. The largest gain was 0.09 J/m², or 8% of their mean surface energy. The records give the forms so found, but a film with no such start may have missed as much. With hydrogen on the faces, the levels depend on which of several nearly tied arrangements is lowest. In 33 of our first 94 watered films with several forms, those within 0.1 eV of each other differed by over 0.5 eV in the vacuum's step, and by up to 1.9 eV, or 30% of an ionisation energy."], "members": [{"member": "HfO2", "note": "It has left its phase, as it was cut, and its middle fits the polar orthorhombic (Pca2₁) crystal.", "r²SCAN+rVV10": 0.0, "r²SCAN": 0.0, "PBEsol": 0.0, "LDA": 0.0}, {"member": "ZrO2", "note": "It has left its phase, as it was cut, and its middle fits the polar orthorhombic (Pca2₁) crystal.", "r²SCAN+rVV10": 0.01, "r²SCAN": 0.01, "PBEsol": 0.01, "LDA": 0.01}, {"member": "Hf0.5Zr0.5O2", "note": "It has left its phase, as it was cut, and its middle fits the polar orthorhombic (Pca2₁) crystal.", "r²SCAN+rVV10": 0.0, "r²SCAN": 0.0, "PBEsol": 0.0, "LDA": 0.0}], "agreement": {"margin": 0.05, "all methods": {"on_each_member's_sign": {"agree": 0, "disagree": 0, "too_close_to_tell": 3}, "on_each_pair's_order": {"agree": 0, "disagree": 0, "too_close_to_tell": 3}}, "r²SCAN against r²SCAN+rVV10": {"on_each_member's_sign": {"agree": 0, "disagree": 0, "too_close_to_tell": 3}, "on_each_pair's_order": {"agree": 0, "disagree": 0, "too_close_to_tell": 3}, "mean_difference": 0.0, "mean_absolute_difference_as_percent_of_the_mean_size": null, "mean_absolute_difference_in_changes_between_members_as_percent_of_their_mean_size": null}, "PBEsol against r²SCAN+rVV10": {"on_each_member's_sign": {"agree": 0, "disagree": 0, "too_close_to_tell": 3}, "on_each_pair's_order": {"agree": 0, "disagree": 0, "too_close_to_tell": 3}, "mean_difference": 0.0, "mean_absolute_difference_as_percent_of_the_mean_size": null, "mean_absolute_difference_in_changes_between_members_as_percent_of_their_mean_size": null}, "LDA against r²SCAN+rVV10": {"on_each_member's_sign": {"agree": 0, "disagree": 0, "too_close_to_tell": 3}, "on_each_pair's_order": {"agree": 0, "disagree": 0, "too_close_to_tell": 3}, "mean_difference": 0.0, "mean_absolute_difference_as_percent_of_the_mean_size": null, "mean_absolute_difference_in_changes_between_members_as_percent_of_their_mean_size": null}}}]}